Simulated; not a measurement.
{"formula": "Ca3Ir(CN)3", "space_group": "P6_3/m", "property": "spin–orbit splittings at the band edges", "method": {"name": "r²SCAN with spin–orbit coupling", "program": "dft", "known_error": "In our tests on 11 semiconductors with no atom heavier than tellurium, r²SCAN's split-off energies were typically 5% under the measured ones (in Carrier and Wei, arXiv:cond-mat/0403409), while its gaps are usually too narrow, and its spin splittings have had only one test against measurement (Sakano et al., arXiv:1205.3005)."}, "notes": ["The bands, and so the gap, were made self-consistent with spin–orbit coupling, with no atom moved.", "The crystal has an inversion, which with time reversal keeps every level twofold, so no band's spins are split.", "Coordinates of k are in the reciprocal axes of the conventional cell."], "values": {"r²SCAN_gap_without_the_coupling_eV": 0.95, "r²SCAN_gap_with_the_coupling_eV": 0.95, "valence_top_at": "near k = (0.35, 0.29, 0.23)", "conduction_bottom_at": "Γ", "valence_spin_splitting_meV": 0, "valence_spin_splitting_coefficient_α_eV_Å": 0, "conduction_spin_splitting_meV": 0, "conduction_spin_splitting_coefficient_α_eV_Å": 0}, "structure": {"cell": {"a": 8.564, "c": 5.067}, "sites": [["Ca", "6h", 0.3566, 0.0626, 0.25], ["Ir", "2c", "1/3", "2/3", 0.25], ["C", "6h", 0.1353, 0.7044, 0.25], ["N", "6h", 0.0185, 0.748, 0.25]], "relaxed_in": "r²SCAN", "starting_structure": "a guess, made by putting other elements into a known structure and scaling its cell"}, "ground_state": {"method": "r²SCAN", "program": "dft", "energy_above_hull_meV_per_atom": 13, "magnetic_order": "none"}, "notes_on_the_results": {"notes": ["Without the coupling, neither edge is a threefold level that lies clear of the other bands, so no split-off energy is given.", "The remaining notes are on the crystal's structure and ground state.", "At its size, the gap in r²SCAN is typically 20 to 40% too narrow, by our tests, and can be under half the real one."]}, "run_times": {"this_property": ["r²SCAN+SOC single point with band energies (20 atoms, 96 k-points, with a search for the band edges over many further k-points): 27 s on 16 vCPUs (AMD EPYC)."]}}